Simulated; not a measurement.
{"what": "the Ti 2p XPS line, atom by atom", "series": ["the Ti 2p line in this stack, by the atom's bonds and depth, with typical atoms of the commonest and the most unlike bondings", "the Ti 2p line of Ti in each bonding at an interface, from that of the TiN electrode there, by the stack"], "stack": "amorphous HfO₂ between TiN(111) electrodes with 5.2 more O per nm²", "model": "The clean cell has 276 atoms and an area of 116 Å², with sides of 10.8 and 10.8 Å. It repeats the electrode and the oxide with no vacuum, so it's a shorted capacitor with two interfaces, whose outer planes of metal are 18.9 Å apart. The electrode is 7 atomic planes of rock-salt TiN(111), ending in Ti. It has r²SCAN's lattice. The oxide has 6 O atoms beyond its formula for each interface. So thin a glass lies partly in layers along the electrodes. The Ti-ended electrode has taken more than the further oxygen, and has left three or four neutral O vacancies through the film, so this oxide is reduced, and most of its inner sites lie near one. The learned potential PET-MAD melted the oxide and cooled it over 19 ps to its bulk's density, with springs that kept the electrode whole and the layers from mixing. r²SCAN took one such stack, tried 56 local disturbances on it (none of the last round lowered it by over 0.06 eV), and relaxed its atoms and period. It is one model, and a real interface has many structures. A barrier comes from a straight line through the oxide's inner potentials, extended towards the metal, though in a glass they can bend. ", "method": "XPS binding energies by ΔSCF in VASP 6.6.1, with plane waves to 420 eV and PAW potentials, in the meta-GGA r²SCAN, the meta-GGA LAK and the GGA PBEsol, each self-consistent. A binding energy is the total energy with one core electron taken from one atom, less the ground state's, with the atoms held. The valence electrons relax about the hole. The hole is spherical and has no spin, and the other core electrons are frozen, so there are no multiplets, spin–orbit splittings, satellites or widths. The structures were relaxed beforehand in our DFT code's r²SCAN. The runs have the one k-point (¼, ¼, 0), 0.2 eV of Gaussian smearing and no spin. The electron goes to the Fermi level, so the cell stays neutral. The hole's periodic images are removed by this study's own model of a Gaussian charge between grounded plates, with the oxide's calculated optical permittivity. The metal's electrons screen the hole, partly on its own atom, whose gain is counted in the bands within about 1 eV of the Fermi level. Holes are made only in the metal and within about 5.5 Å of it, since in so small a cell a further one and its images can pull the oxide's conduction band down to the Fermi level. The PAW files are Hf_sv_GW, N, O and Ti_sv. Where mixing didn't settle, a run went on by direct minimisation, and any error from FEXCP is that first try's.", "known_errors": "Against measurements, this study's HSE06 values (r²SCAN's at metals) were off on average by 0.32 eV (28.4%) in 55 shifts of atoms at interfaces or defects (with the right sign in 50 of the 51 of 0.3 eV or more), 0.33 eV (12.1%) in 16 shifts between layers (with the right sign in 16 of the 16 of 0.3 eV or more) and 0.42 eV (42% of a typical shift of 1 eV) in 38 lines counted from another element's or from a metal's Fermi level. Our marks are 25% with nine right signs in ten for each of the first two groups, and 0.5 eV for the third. By those, the first misses. Without GeO₂'s values, whose miss led us to change Ge's PAW file, the first group was 0.29 eV (26.6%) off, and the first misses. 49 more measured values have no calculated one. A measured peak's assignment to a bonding is itself often inferred, and some were measured on another shell, as Ga's and Ge's 3d. As a test of the frozen core, HSE06's shifts between gas molecules were set against all-electron ΔSCF in PySCF: Ti 2p was, in one shift, 0.29 eV (7%) too large. The oxide's binding energies include this model's interface dipole, and are probably too high: against 18 measurements, such stacks' barriers for electrons in our DFT code's HSE06 were 0.8 eV off on average (25%) with oxidised interfaces and 1.3 eV (42%) with stoichiometric ones, mostly too low. In r²SCAN, in two stacks on Ru, a 4 × 4 mesh of k-points lowered the metal's line by 0.12 to 0.13 eV, which can be most of a metal atom's shift, and six of the oxide's by up to 0.06 eV (6% of a shift of 1 eV). In four stacks, twice the area moved eight of the oxide's lines by −0.07 to +0.12 eV. It raised most those whose hole draws part of an electron into the oxide, as happens where the barrier is low. ", "conventions": "A shift is positive where the binding energy is higher, and counts from a layer's mean line in the clean stack: Ti 2p from that of the electrode. A mean line is that of the layer's regular inner atoms, with their mean initial state and the mean screening of up to three of them. In the oxide they are those 3 to 5.5 Å from the metal, which screens them more than it would a thick film, and so unevenly that this zero is uncertain by a few tenths of an eV. A shift's initial-state part is that of the core's Kohn–Sham level in the ground state, and its final-state part is the rest, which comes from how the hole is screened. Each binding energy is calculated as a difference from the same line in a gas, and put on an absolute scale by the measured Ti 2p₃/₂ at 465.4 eV in TiCl₄ (as given in Kahk, Faraday Discuss., 236, 364, 2022). A shift uses no measured value. Bader charges are our DFT code's, in r²SCAN, without the hole. Atoms keep their numbers in the clean stack. A depth counts from the plane that divides two layers, which an interface's own atoms can lie on either side of.", "mean_lines": [{"line": "Ti 2p", "layer": "electrode", "inner_atoms": 30, "of_which_a_hole_counts_in_the_mean": 1, "shift_eV": "the zero", "Ti 2p₃/₂ binding energy from the Fermi level, eV": {"r²SCAN": 455.21, "LAK": 455.08, "PBEsol": 455.65}, "standard_deviation_of_their_initial_state_shifts_in_PBEsol_eV": 0.04}], "atoms_with_a_hole": [{"atom": "Ti73", "place": "2.3 Å into the electrode from the electrode's outer plane at interface 1", "bonds_angstrom": {"N86": 2.071, "N89": 2.078, "N90": 2.123, "N58": 2.141, "N46": 2.148, "N57": 2.156}, "bader_charge": 1.81, "Ti 2p shift, eV": {"r²SCAN": 0.0, "LAK": 0.01, "PBEsol": 0.0}, "parts_of_PBEsol's_shift_eV": {"initial_state": 0.0, "final_state": 0.0}, "Ti 2p₃/₂ binding energy from the Fermi level, eV": {"r²SCAN": 455.21, "LAK": 455.08, "PBEsol": 455.65}}, {"atom": "Ti97", "place": "in the electrode's outer plane at interface 1", "bonds_angstrom": {"N80": 2.044, "N81": 2.062, "N84": 2.063, "O266": 2.126, "O158": 2.179, "O265": 2.339}, "bader_charge": 1.78, "Ti 2p shift, eV": {"r²SCAN": -0.15, "LAK": -0.18, "PBEsol": -0.12}, "parts_of_PBEsol's_shift_eV": {"initial_state": 0.12, "final_state": -0.24}, "Ti 2p₃/₂ binding energy from the Fermi level, eV": {"r²SCAN": 455.05, "LAK": 454.9, "PBEsol": 455.53}}], "agreement_of_the_functionals_on_those_shifts": {"margin": 0.1, "all methods": {"on_each_atom's_sign": {"agree": 1, "disagree": 0, "too_close_to_tell": 1}, "on_each_pair's_order": {"agree": 1, "disagree": 0}}, "LAK against r²SCAN": {"on_each_atom's_sign": {"agree": 1, "disagree": 0, "too_close_to_tell": 1}, "on_each_pair's_order": {"agree": 1, "disagree": 0}, "mean_difference": -0.01, "mean_absolute_difference_as_percent_of_the_mean_size": null, "mean_absolute_difference_in_changes_between_atoms_as_percent_of_their_mean_size": 26.7}, "PBEsol against r²SCAN": {"on_each_atom's_sign": {"agree": 1, "disagree": 0, "too_close_to_tell": 1}, "on_each_pair's_order": {"agree": 1, "disagree": 0}, "mean_difference": 0.015, "mean_absolute_difference_as_percent_of_the_mean_size": null, "mean_absolute_difference_in_changes_between_atoms_as_percent_of_their_mean_size": 20.0}}, "PBEsol's initial-state shifts of all the Ti atoms, with no hole": [{"layer": "electrode", "bonded_to": "six N", "atoms": 30, "mean_eV": 0.0, "range_eV": [-0.06, 0.07]}, {"layer": "electrode", "bonded_to": "three N and three O", "atoms": 30, "mean_eV": 0.01, "range_eV": [-0.37, 0.24]}], "median minutes for one hole on 32 CPUs, with each functional starting from the last one's orbitals": {"PBEsol": 14.1, "r²SCAN": 15.1, "LAK": 12.7}, "run_times": ["single points of the ground state in VASP, in PBEsol, then r²SCAN, then LAK (276 atoms): 2,562 s on 32 vCPUs (AMD EPYC).", "single points with a core hole in VASP, in PBEsol, then r²SCAN, then LAK, 2 runs (276 atoms): 2,521 to 2,523 s each on 32 vCPUs (AMD EPYC)."]}